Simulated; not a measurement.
{"formula": "Ba2BiInSe5", "space_group": "Cmc2_1", "property": "the band gap in LAK, TASK, mTASK or HLE17, semilocal stand-ins for a hybrid", "method": {"name": "a meta-GGA made for gaps, starting from the crystal as relaxed in r²SCAN+rVV10", "program": "VASP 6.6.1", "settings": {"functional": "TASK"}, "run_in": "TASK", "in_general": "Each meta-GGA is self-consistent on the ground state's structure and magnetic order, without spin–orbit coupling. In our tests against measured gaps, mean errors for s–p semiconductors and wide-gap insulators were: TASK +0.1 and −0.5 eV, mTASK +0.4 and +0.5, LAK −0.2 and −2.4, HLE17 −0.3 and −1.7, and r²SCAN −0.6 and −2.5. All were low for oxides with empty d shells, and TASK averaged −0.7 in oxides and fluorides. VASP gives the levels, and our own scripts find the band edges. Any check in GPAW calls Libxc through a wrapper of our own for LAK and HLE17, and makes some of its PAW files afresh.", "caveats": ["With Tl, Pb or Bi, TASK's gaps lay 0.9 eV over the measured ones on average in our 15 tests, partly for want of spin–orbit coupling."]}, "notes": ["With Tl, Pb or Bi, TASK's gaps lay 0.9 eV over the measured ones on average in our 15 tests, partly for want of spin–orbit coupling."], "values": {"band_gap_in_TASK_in_eV": 2.02, "excess_of_the_least_direct_gap_over_the_band_gap_in_TASK_in_eV": 0.25}, "structure": {"cell": {"a": 4.325, "b": 19.093, "c": 13.23}, "sites": [["Ba", "4a", 0, 0.1134, 0], ["Ba", "4a", 0, 0.129, 0.3735], ["Bi", "4a", 0, 0.2163, 0.6632], ["In", "4a", 0, 0.442, 0.2438], ["Se", "4a", 0, 0.045, 0.6322], ["Se", "4a", 0, 0.2847, 0.0177], ["Se", "4a", 0, 0.3125, 0.32], ["Se", "4a", 0, 0.3585, 0.6843], ["Se", "4a", 0, 0.4957, 0.914]], "relaxed_in": "r²SCAN+rVV10", "starting_structure": "a measured one from the Crystallography Open Database"}, "notes_on_the_results": {"notes": ["Band gap in TASK, by VASP, on the structure that r²SCAN+rVV10 gave: 2.02 eV, indirect, from a point near k = (0.27, 1, 0) to Γ. The least direct gap is 2.27 eV, at Γ. Here k is in the reciprocal axes of the conventional cell.", "Band gap in r²SCAN+rVV10 itself, by our DFT code in the ground state: 1.41 eV, indirect, from a point near k = (0.26, 1, 0) to Γ."]}, "run_times": {"this_calculation": ["VASP, TASK ground state and band-edge search (18 atoms, 20 k-points): 21 min on 16 vCPUs (AMD EPYC)."]}}